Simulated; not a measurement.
{"formula": "ZnTe", "space_group": "F-43m", "property": "sound speeds, the Debye temperature, and rough estimates of the thermal conductivity", "method": {"name": "Christoffel's equation for sound, starting from the crystal as relaxed in PBEsol", "program": "dft", "run_in": "PBEsol", "by_quantity": ["Debye temperature, longitudinal speed of sound, transverse speed of sound: PBEsol, from the elastic constants"], "in_general": "The elastic constants, from strained cells in the ground state's own method, give the speeds and the Debye temperature. Cahill's model gives the conductivity of a glass, and Slack's formula a rough one for the crystal, with no scattering calculated and the anharmonicity guessed from Poisson's ratio. In our test on 51 measured crystals, with r²SCAN's elastic constants, Slack's was typically off by a factor of 2.6, either way. The ground state's own program gives the stresses. Our own scripts fit the elastic constants to them, and apply the published formulas."}, "structure": {"cell": {"a": 6.068}, "sites": [["Zn", "4a", 0, 0, 0], ["Te", "4c", 0.25, 0.25, 0.25]], "relaxed_in": "PBEsol", "starting_structure": "a measured one from the Crystallography Open Database"}, "values": {"longitudinal_sound_speed_of_a_polycrystal_in_km/s": 3.79, "shear_sound_speed_of_a_polycrystal_in_km/s": 2.05, "Debye_mean_of_the_sound_speeds_in_km/s": 2.27, "highest_sound_speed_in_any_direction_in_km/s": 4.03, "lowest_sound_speed_in_any_direction_in_km/s": 1.66, "acoustic_impedance_of_a_polycrystal_in_MRayl": 21.7, "Debye_temperature_from_the_elastic_constants_in_K": 222, "least_lattice_thermal_conductivity_at_300_K_by_Cahill's_model_in_W/(m_K)": 0.46, "lattice_thermal_conductivity_at_300_K_by_Slack's_formula_in_W/(m_K)": 7.1}, "notes_on_the_results": {"notes": ["Sound, from the elastic constants by the DFT code's PBEsol: in a polycrystal 3.79 km/s lengthwise and 2.05 in shear, from a bulk modulus of 50.2 GPa, a shear modulus of 24.1 GPa and a density of 5.74 g/cm³. Its acoustic impedance is 21.7 MRayl.", "The three waves' speeds in km/s are 3.52, 2.37 and 2.37 along a. Over all directions they range from 1.66 to 4.03.", "Debye temperature: 222 K, from a mean speed of 2.27 km/s, which is over the single crystal's directions and weights the slowest waves most.", "Cahill's model gives 0.46 W/(m K) at 300 K for the conductivity that its lattice would have as a glass, which is roughly the least that it could have.", "Slack's formula gives 7.1 W/(m K) at 300 K, for 2 atoms in the primitive cell and a Grüneisen parameter of 1.73, which is only guessed from Poisson's ratio, 0.29. No scattering of phonons was calculated."]}, "run_times": {"this_calculation": ["PBEsol relaxation in a fixed cell for the elastic constants, 2 runs (2 atoms, 7×7×7 k-mesh, 2 steps): 3 to 4 s each on 4 vCPUs (Intel Xeon)."]}}